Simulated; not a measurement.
{"material": "amorphous SiO₂/largely crystalline HfO₂ with an oxide layer of 75% Lu and 25% P", "family": "dipole layers between amorphous silica and largely crystalline hafnia", "design": {"dopant": "Lu", "codopant": "P", "share": 25}, "added_cations_1e14_per_cm2": {"Lu": 5.44, "P": 1.81}, "method": "Learned potentials made this structure. NEP89 quenched the two films, and PET-MAD relaxed them, and then, with every mass set to 25 u, melted the middle of the stack at 5000 K, held it at 3200 K for 4.5 ps, cooled it to 1400 K in 9 ps and then to 100 K, and relaxed it. r²SCAN at 500 eV (PAW, Γ point, dipole correction) then relaxed it for up to 12 steps, towards 0.12 eV/Å. Atoms tagged 0 stayed where the potentials put them, and those tagged 2 moved as one body. The undoped stacks' and crystalline oxides' values were calculated beforehand in the DFT code, with the same PAW files. A threshold shift is the vacuum step of a blank, which is the same stack with a layer of HfO₂, less this stack's. In trials with P alone, no chain of bonds joined the silica to the hafnia in 3 of 16 cells. The shift of such a cell is that of two separate faces with the oxide between them, and not of a bonded gate stack.", "check_against_measurements": "This method missed its check: for six elements, differences between mean shifts were 0.32 V off, where 0.25 was allowed and predicting no change gives 0.44. That supports a large change's direction, and not its size. The other quantities are unchecked. No measured shift was compared for Lu. No measured shift was compared for P.", "limits": "There is no silicon channel, gate metal or fixed charge, and the layer was put at the interface by hand. The potentials have no explicit long-range electrostatics. PET-MAD's energies favour large dipoles more than r²SCAN's do, so it probably exaggerates differences between layers. The slab's free faces can set its gap. The melt's height is fixed by an assumed volume for each oxide, which the added thickness mostly repeats.", "note": "This is one small glass. Its step scatters from glass to glass by 0.6 to 1.2 V, depending on the layer, so only the mean of many is a prediction. A state's shares are as the DFT code divides it among the atoms, and another division would give other shares.", "zero_of_the_shifts": "The blank only adds HfO₂ to HfO₂, which should shift nothing, yet its vacuum step lies 0.26 ± 0.05 V from that of the stack with no layer, for an unknown cause. So the zero of these shifts is unsure by about that much, and those from the blank were mostly more negative than the measured ones.", "threshold_shift_of_all_cells_V": {"mean": -0.301, "standard_error": 0.088, "cells": 125, "mean_from_the_stack_with_no_layer": -0.046}, "r2SCAN": {"vacuum_step_hafnia_less_silica_eV": -1.35, "slab_gap_eV": 3.704, "highest_filled_state_shares": {"O": 0.91, "Si": 0.0, "Hf": 0.03, "P": 0.0, "Lu": 0.05}, "lowest_empty_state_shares": {"O": 0.43, "Si": 0.0, "Hf": 0.55, "P": 0.0, "Lu": 0.02}, "threshold_shift_V": -0.505, "largest_force_left_eV_per_angstrom": 0.081, "dopants": {"Lu": {"effective_coordination_number": 4.85, "oxygen_bond_angstrom": 2.181, "share_of_its_oxygens_on_Si": 0.33, "share_of_its_oxygens_on_Hf": 0.58}, "P": {"effective_coordination_number": 3.9, "oxygen_bond_angstrom": 1.536, "share_of_its_oxygens_on_Si": 0.12, "share_of_its_oxygens_on_Hf": 0.5}}, "Si_O_Si_bridges": 43, "oxygens_on_one_Si": 10, "O_O_bonds": 0}, "structure_from_the_learned_potentials": {"cell_angstrom": [10.5, 10.5, 29.0], "elements": "O O O O O O O O O O Si O O Si O Si O Si Si Si O O Si O Si Si O O O O O O O O O Si Si Si Si O O O O Si Si Si Si O O O O O O Si O Si Si Si O Si Si O O O Si O O O O O O O Hf O O Hf O O O Hf Hf O Hf O Hf Hf Hf Hf O Hf O O Hf O O O Hf Hf Hf O O O O O O O O O O O O Hf Hf O Hf Hf O O O Hf O O Hf O O O O O Hf O O O O O O Hf O O Hf O O O O Hf P O O Lu Lu O Lu O O Lu O O Lu O Lu O O P O O O O", "tags": "0000001010011001100101110011100000010111111100110101001010111010101111111112112222111122112121221122222111122212112212111111212121221221221122221111111111111111111111", "positions_angstrom": [[5.554, 1.892, 6.031], [6.562, 4.452, 5.523], [10.26, 9.547, 7.469], [0.335, 1.472, 8.587], [4.855, 10.169, 7.396], [3.696, 0.195, 5.055], [1.552, 5.426, 12.468], [0.95, 10.071, 5.142], [0.778, 8.498, 12.205], [6.982, 8.707, 7.497], [5.445, 3.518, 6.326], [7.454, 5.775, 14.38], [4.555, 1.345, 11.178], [2.313, 3.588, 5.959], [0.058, 5.784, 7.734], [3.596, 7.24, 9.503], [2.668, 7.25, 14.009], [0.138, 5.9, 6.12], [1.889, 1.726, 8.191], [1.707, 5.992, 14.003], [4.656, 7.613, 8.301], [2.486, 6.517, 8.566], [9.867, 8.95, 13.02], [8.095, 3.901, 9.554], [2.177, 0.62, 5.515], [10.296, 10.442, 8.797], [5.175, 4.661, 12.375], [2.718, 8.36, 10.408], [9.156, 1.871, 10.877], [8.821, 9.131, 5.438], [3.919, 3.954, 5.868], [5.776, 3.847, 7.915], [0.394, 7.495, 5.77], [2.238, 0.575, 7.124], [6.264, 9.827, 5.255], [5.471, 10.453, 11.145], [7.304, 8.705, 5.883], [2.945, 1.593, 11.129], [1.033, 5.959, 9.006], [8.845, 7.709, 13.128], [8.798, 10.345, 9.437], [6.17, 5.514, 9.861], [2.207, 2.968, 11.787], [1.185, 4.26, 11.432], [7.601, 5.665, 5.966], [6.919, 4.729, 8.719], [8.497, 0.425, 10.934], [4.924, 9.45, 12.233], [7.612, 5.646, 7.588], [4.171, 6.498, 10.804], [9.173, 5.46, 5.519], [9.246, 10.061, 12.062], [2.057, 3.175, 7.507], [10.387, 9.056, 5.926], [0.755, 9.79, 9.897], [5.102, 0.3, 5.912], [5.548, 5.784, 11.329], [5.566, 8.991, 8.261], [1.405, 4.651, 9.875], [1.093, 8.404, 10.594], [8.681, 3.405, 11.029], [7.103, 7.134, 5.428], [6.641, 6.823, 11.974], [1.957, 2.213, 5.093], [7.357, 7.116, 13.382], [1.336, 4.87, 5.609], [5.593, 9.612, 9.738], [7.679, 3.551, 12.242], [10.098, 4.064, 11.517], [0.369, 7.111, 9.967], [2.706, 1.597, 9.547], [6.965, 0.511, 11.362], [3.573, 9.976, 16.563], [1.074, 7.198, 20.304], [8.277, 6.973, 20.186], [1.328, 7.259, 22.413], [2.948, 6.554, 18.558], [2.742, 3.181, 19.15], [8.328, 5.894, 23.888], [10.079, 4.594, 23.517], [4.831, 2.01, 22.416], [4.831, 5.891, 23.885], [10.194, 5.675, 19.798], [1.134, 9.942, 19.884], [10.331, 10.462, 16.207], [8.166, 8.19, 18.548], [6.577, 9.843, 23.515], [6.581, 4.598, 23.515], [10.181, 1.598, 18.123], [8.684, 3.168, 18.244], [6.577, 8.371, 22.123], [7.963, 4.333, 16.881], [1.328, 2.009, 22.417], [1.502, 9.408, 16.744], [1.327, 8.699, 23.938], [8.326, 0.641, 23.892], [4.636, 7.793, 18.606], [9.908, 0.295, 19.735], [10.076, 9.845, 23.516], [3.079, 3.12, 22.131], [10.079, 3.121, 22.129], [8.325, 8.7, 23.935], [4.832, 3.451, 23.942], [3.3, 9.228, 18.539], [6.396, 6.611, 18.179], [9.791, 9.466, 18.054], [10.386, 4.288, 17.909], [4.825, 0.641, 23.887], [10.079, 8.37, 22.125], [3.078, 8.372, 22.125], [10.113, 6.961, 18.18], [8.328, 7.259, 22.41], [3.033, 5.064, 19.917], [1.171, 4.558, 20.332], [4.828, 7.259, 22.411], [3.08, 4.594, 23.518], [8.319, 1.763, 20.147], [1.329, 5.89, 23.886], [4.954, 6.878, 20.369], [6.583, 5.531, 19.887], [6.26, 9.221, 18.818], [3.169, 1.273, 17.239], [1.345, 8.43, 18.668], [5.083, 1.552, 20.162], [8.329, 3.452, 23.942], [8.063, 7.532, 16.57], [10.076, 5.842, 21.93], [5.05, 4.347, 19.509], [8.329, 2.008, 22.417], [8.35, 4.452, 19.736], [1.328, 3.448, 23.945], [3.071, 0.593, 21.931], [0.351, 6.019, 14.849], [3.078, 5.844, 21.931], [10.074, 0.592, 21.932], [6.693, 0.454, 19.839], [4.828, 8.699, 23.939], [6.576, 0.593, 21.931], [6.25, 6.869, 15.925], [4.717, 8.036, 16.564], [1.325, 0.64, 23.89], [6.58, 5.843, 21.928], [6.581, 3.121, 22.128], [3.077, 9.846, 23.516], [3.825, 4.2, 15.372], [3.15, 10.325, 14.642], [6.77, 2.215, 15.356], [3.083, 9.001, 12.962], [6.454, 3.83, 13.824], [8.209, 0.35, 16.239], [9.454, 5.84, 16.367], [2.517, 4.694, 14.721], [6.406, 8.023, 14.336], [2.392, 1.671, 14.087], [8.343, 9.648, 20.086], [0.854, 1.61, 15.583], [4.545, 2.53, 18.363], [3.454, 3.887, 16.812], [1.494, 2.746, 17.515], [4.164, 2.928, 14.564], [2.316, 0.54, 12.201], [6.863, 1.083, 16.346], [10.265, 9.55, 14.452], [5.036, 5.145, 15.342], [5.62, 0.206, 16.388], [6.892, 1.708, 17.883]]}, "structure_after_r2SCAN": {"cell_angstrom": [10.5, 10.5, 29.0], "elements": "O O O O O O O O O O Si O O Si O Si O Si Si Si O O Si O Si Si O O O O O O O O O Si Si Si Si O O O O Si Si Si Si O O O O O O Si O Si Si Si O Si Si O O O Si O O O O O O O Hf O O Hf O O O Hf Hf O Hf O Hf Hf Hf Hf O Hf O O Hf O O O Hf Hf Hf O O O O O O O O O O O O Hf Hf O Hf Hf O O O Hf O O Hf O O O O O Hf O O O O O O Hf O O Hf O O O O Hf P O O Lu Lu O Lu O O Lu O O Lu O Lu O O P O O O O", "tags": "0000001010011001100101110011100000010111111100110101001010111010101111111112112222111122112121221122222111122212112212111111212121221221221122221111111111111111111111", "positions_angstrom": [[5.554, 1.892, 6.031], [6.562, 4.452, 5.523], [10.26, 9.547, 7.469], [0.335, 1.472, 8.587], [4.855, 10.169, 7.396], [3.696, 0.195, 5.055], [1.622, 5.453, 12.383], [0.95, 10.071, 5.142], [0.84, 8.494, 12.159], [6.982, 8.707, 7.497], [5.445, 3.518, 6.326], [7.554, 5.763, 14.305], [4.58, 1.362, 11.156], [2.313, 3.588, 5.959], [0.058, 5.784, 7.734], [3.617, 7.22, 9.499], [2.759, 7.244, 13.963], [0.138, 5.9, 6.12], [1.889, 1.726, 8.191], [1.807, 5.983, 13.921], [4.656, 7.613, 8.301], [2.522, 6.455, 8.58], [9.929, 8.939, 12.957], [8.12, 3.913, 9.533], [2.177, 0.62, 5.515], [10.296, 10.442, 8.797], [5.199, 4.704, 12.404], [2.743, 8.384, 10.334], [9.208, 1.888, 10.887], [8.821, 9.131, 5.438], [3.919, 3.954, 5.868], [5.776, 3.847, 7.915], [0.394, 7.495, 5.77], [2.238, 0.575, 7.124], [6.264, 9.827, 5.255], [5.508, 10.478, 11.126], [7.304, 8.705, 5.883], [2.971, 1.597, 11.099], [1.05, 5.93, 8.992], [8.956, 7.661, 13.025], [8.796, 10.374, 9.425], [6.138, 5.483, 9.856], [2.228, 2.967, 11.759], [1.205, 4.256, 11.402], [7.601, 5.665, 5.966], [6.919, 4.729, 8.719], [8.524, 0.452, 10.924], [4.99, 9.479, 12.23], [7.612, 5.646, 7.588], [4.205, 6.562, 10.842], [9.173, 5.46, 5.519], [9.266, 10.054, 12.032], [2.057, 3.175, 7.507], [10.387, 9.056, 5.926], [0.752, 9.786, 9.889], [5.102, 0.3, 5.912], [5.572, 5.801, 11.333], [5.566, 8.991, 8.261], [1.385, 4.598, 9.834], [1.124, 8.396, 10.548], [8.716, 3.422, 11.0], [7.103, 7.134, 5.428], [6.716, 6.821, 11.912], [1.957, 2.213, 5.093], [7.463, 7.101, 13.303], [1.336, 4.87, 5.609], [5.616, 9.622, 9.732], [7.69, 3.571, 12.187], [10.117, 4.09, 11.53], [0.404, 7.093, 9.948], [2.73, 1.584, 9.525], [6.991, 0.562, 11.338], [3.661, 9.922, 16.455], [1.196, 7.118, 20.175], [8.393, 6.901, 20.064], [1.454, 7.182, 22.283], [3.067, 6.471, 18.429], [2.864, 3.092, 19.056], [8.453, 5.816, 23.759], [10.204, 4.517, 23.388], [4.956, 1.933, 22.286], [4.956, 5.813, 23.755], [10.307, 5.601, 19.666], [1.236, 9.867, 19.77], [10.437, 10.434, 16.128], [8.279, 8.131, 18.44], [6.702, 9.766, 23.385], [6.706, 4.52, 23.386], [10.286, 1.523, 17.996], [8.778, 3.093, 18.112], [6.702, 8.293, 21.993], [8.057, 4.226, 16.735], [1.453, 1.931, 22.287], [1.594, 9.364, 16.647], [1.452, 8.622, 23.808], [8.452, 0.564, 23.762], [4.729, 7.73, 18.481], [10.015, 0.223, 19.618], [10.202, 9.767, 23.386], [3.205, 3.043, 22.002], [10.204, 3.043, 22.0], [8.451, 8.623, 23.805], [4.957, 3.373, 23.812], [3.396, 9.158, 18.428], [6.488, 6.545, 18.047], [9.887, 9.407, 17.95], [10.48, 4.226, 17.784], [4.95, 0.564, 23.758], [10.204, 8.293, 21.996], [3.204, 8.294, 21.996], [10.219, 6.894, 18.056], [8.453, 7.181, 22.281], [3.155, 4.998, 19.798], [1.29, 4.493, 20.193], [4.953, 7.182, 22.281], [3.205, 4.517, 23.388], [8.436, 1.693, 20.022], [1.454, 5.812, 23.756], [5.065, 6.807, 20.243], [6.687, 5.473, 19.756], [6.364, 9.15, 18.712], [3.268, 1.224, 17.115], [1.448, 8.366, 18.547], [5.204, 1.48, 20.042], [8.455, 3.374, 23.812], [8.177, 7.478, 16.473], [10.201, 5.764, 21.8], [5.169, 4.277, 19.374], [8.454, 1.93, 22.288], [8.442, 4.39, 19.584], [1.453, 3.371, 23.815], [3.196, 0.515, 21.801], [0.452, 5.997, 14.762], [3.204, 5.766, 21.802], [10.199, 0.515, 21.802], [6.808, 0.38, 19.723], [4.953, 8.621, 23.809], [6.701, 0.515, 21.802], [6.348, 6.863, 15.825], [4.81, 8.014, 16.45], [1.451, 0.563, 23.76], [6.705, 5.765, 21.798], [6.706, 3.044, 21.998], [3.202, 9.768, 23.386], [3.909, 4.188, 15.294], [3.213, 10.293, 14.554], [6.891, 2.117, 15.229], [3.122, 8.983, 12.866], [6.518, 3.815, 13.805], [8.299, 0.248, 16.138], [9.538, 5.76, 16.247], [2.625, 4.673, 14.603], [6.554, 8.037, 14.263], [2.487, 1.658, 14.033], [8.452, 9.579, 19.981], [0.943, 1.591, 15.499], [4.657, 2.454, 18.248], [3.51, 3.865, 16.721], [1.59, 2.703, 17.423], [4.284, 2.912, 14.511], [2.34, 0.529, 12.146], [6.966, 1.0, 16.232], [10.341, 9.527, 14.384], [5.115, 5.138, 15.3], [5.706, 0.151, 16.289], [7.011, 1.644, 17.758]]}, "run_times": ["melt and quench of 2 cells with the learned potential PET-MAD, 64 runs (166 atoms): 4,031 to 7,036 s each on 4 vCPUs (AMD EPYC).", "r²SCAN relaxation, 126 runs (166 atoms): 109 to 1,159 s each on 16 vCPUs (AMD EPYC, Intel Xeon).", "HSE06 single point, 4 runs (166 atoms): 487 to 1,197 s each on 16 vCPUs (AMD EPYC, Intel Xeon)."]}